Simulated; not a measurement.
{"series": "H₂ splitting across Si–CH₃ in amorphous films", "what_changes": "the film", "about": "These values are gathered from the members' own records, and the series may have further members that aren't given here. A pair of members is compared in the methods that have both. The methods disagree on it if two put it in opposite orders, each by more than any stated margin, and it's otherwise too close to tell if one is within that margin. Signs are counted likewise. A percentage is null where the mean size is within the margin. Agreement between methods doesn't show that they're right.", "quantities": [{"quantity": "the lowest top over the free gas, in eV", "methods_and_checks": ["Plane-wave PAW DFT in VASP 6.6.1, at Γ, in periodic amorphous cells with no surface, which a learned potential quenched or annealed and DFT relaxed. The learned potential PET-MAD searched the bonds, and r²SCAN+rVV10 repeated a few. The other methods are single points at its structures. A molecule H–Y splits across a bond M–X, to give M–Y and X–H. It reacts, with no second one to help it, and energies have no zero-point term. A top is a path's highest saddle, and its barrier counts from the lowest minimum found before it, inside the film. A lowest value is among the few bonds that DFT repeated, and a typical one is a mean over about three near the potential's median. Energies over the free gas include the strain of making room in a cell of fixed volume, which a surface would spare, and which can outweigh the bonds' own energies in a dense film or for a large molecule. At a metal, Y usually ends among several cations, of which M is only one and needn't be the nearest, so a film's different bonds can give much the same products. In a silicate X may have no second Si, so that the reaction there cuts no bridge between two Si. These reactions missed our thin check against measurements: the lowest energies of reaction were about 1.1 eV (530%) too low, the measured ones lay between our lowest and typical ones, and one of three orders was wrong. In small molecules all four functionals put such tops about 0.2 eV (15%) under CCSD(T)'s, so their agreement doesn't bound the error. A typical value is also unsure by about 0.2 eV (11 to 27%), from the choice of bonds. In films with a metal, a harder search moved values by up to 0.4 eV (about half their size), and a large molecule's typical ones by far more."], "members": [{"member": "hydrogenated amorphous silicon carbide (SiC:H) with 42% H", "r²SCAN+rVV10": 2.58, "r²SCAN": 2.68, "rev-vdW-DF2": 2.54, "PBE0-D3(BJ)": 2.6}, {"member": "hydrogenated amorphous silicon carbonitride (SiCN:H) with 39% H", "r²SCAN+rVV10": 2.56, "r²SCAN": 2.66, "rev-vdW-DF2": 2.5, "PBE0-D3(BJ)": 2.56}, {"member": "organosilicate glass (SiCOH) with one methyl group to each Si", "r²SCAN+rVV10": 2.77, "r²SCAN": 2.86, "rev-vdW-DF2": 2.75, "PBE0-D3(BJ)": 2.81}, {"member": "organosilicate glass (SiCOH) with one methyl group to three Si", "r²SCAN+rVV10": 2.76, "r²SCAN": 2.83, "rev-vdW-DF2": 2.75, "PBE0-D3(BJ)": 2.77}, {"member": "organosilicate glass (SiCOH) with two methyl groups to three Si", "r²SCAN+rVV10": 2.8, "r²SCAN": 2.91, "rev-vdW-DF2": 2.8, "PBE0-D3(BJ)": 2.83}, {"member": "porous organosilicate glass (SiCOH) with two methyl groups to three Si", "r²SCAN+rVV10": 2.9, "r²SCAN": 2.96, "rev-vdW-DF2": 2.87, "PBE0-D3(BJ)": 2.92}], "agreement": {"margin": 0.1, "all methods": {"on_each_member's_sign": {"agree": 6, "disagree": 0}, "on_each_pair's_order": {"agree": 9, "disagree": 0, "too_close_to_tell": 6}}, "r²SCAN against r²SCAN+rVV10": {"on_each_member's_sign": {"agree": 6, "disagree": 0}, "on_each_pair's_order": {"agree": 9, "disagree": 0, "too_close_to_tell": 6}, "mean_difference": 0.0883, "mean_absolute_difference_as_percent_of_the_mean_size": 3.2, "mean_absolute_difference_in_changes_between_members_as_percent_of_their_mean_size": 14.8}, "rev-vdW-DF2 against r²SCAN+rVV10": {"on_each_member's_sign": {"agree": 6, "disagree": 0}, "on_each_pair's_order": {"agree": 10, "disagree": 0, "too_close_to_tell": 5}, "mean_difference": -0.0267, "mean_absolute_difference_as_percent_of_the_mean_size": 1.0, "mean_absolute_difference_in_changes_between_members_as_percent_of_their_mean_size": 16.9}, "PBE0-D3(BJ) against r²SCAN+rVV10": {"on_each_member's_sign": {"agree": 6, "disagree": 0}, "on_each_pair's_order": {"agree": 10, "disagree": 0, "too_close_to_tell": 5}, "mean_difference": 0.02, "mean_absolute_difference_as_percent_of_the_mean_size": 0.7, "mean_absolute_difference_in_changes_between_members_as_percent_of_their_mean_size": 11.0}}}, {"quantity": "the barrier at the bond with the lowest top, in eV", "methods_and_checks": ["Plane-wave PAW DFT in VASP 6.6.1, at Γ, in periodic amorphous cells with no surface, which a learned potential quenched or annealed and DFT relaxed. The learned potential PET-MAD searched the bonds, and r²SCAN+rVV10 repeated a few. The other methods are single points at its structures. A molecule H–Y splits across a bond M–X, to give M–Y and X–H. It reacts, with no second one to help it, and energies have no zero-point term. A top is a path's highest saddle, and its barrier counts from the lowest minimum found before it, inside the film. A lowest value is among the few bonds that DFT repeated, and a typical one is a mean over about three near the potential's median. Energies over the free gas include the strain of making room in a cell of fixed volume, which a surface would spare, and which can outweigh the bonds' own energies in a dense film or for a large molecule. At a metal, Y usually ends among several cations, of which M is only one and needn't be the nearest, so a film's different bonds can give much the same products. In a silicate X may have no second Si, so that the reaction there cuts no bridge between two Si. These reactions missed our thin check against measurements: the lowest energies of reaction were about 1.1 eV (530%) too low, the measured ones lay between our lowest and typical ones, and one of three orders was wrong. In small molecules all four functionals put such tops about 0.2 eV (15%) under CCSD(T)'s, so their agreement doesn't bound the error. A typical value is also unsure by about 0.2 eV (11 to 27%), from the choice of bonds. In films with a metal, a harder search moved values by up to 0.4 eV (about half their size), and a large molecule's typical ones by far more."], "members": [{"member": "hydrogenated amorphous silicon carbide (SiC:H) with 42% H", "r²SCAN+rVV10": 2.61, "r²SCAN": 2.62, "rev-vdW-DF2": 2.56, "PBE0-D3(BJ)": 2.68}, {"member": "hydrogenated amorphous silicon carbonitride (SiCN:H) with 39% H", "r²SCAN+rVV10": 2.65, "r²SCAN": 2.66, "rev-vdW-DF2": 2.6, "PBE0-D3(BJ)": 2.68}, {"member": "organosilicate glass (SiCOH) with one methyl group to each Si", "r²SCAN+rVV10": 2.84, "r²SCAN": 2.85, "rev-vdW-DF2": 2.83, "PBE0-D3(BJ)": 2.9}, {"member": "organosilicate glass (SiCOH) with one methyl group to three Si", "r²SCAN+rVV10": 2.54, "r²SCAN": 2.52, "rev-vdW-DF2": 2.5, "PBE0-D3(BJ)": 2.57}, {"member": "organosilicate glass (SiCOH) with two methyl groups to three Si", "r²SCAN+rVV10": 2.84, "r²SCAN": 2.87, "rev-vdW-DF2": 2.81, "PBE0-D3(BJ)": 2.88}, {"member": "porous organosilicate glass (SiCOH) with two methyl groups to three Si", "r²SCAN+rVV10": 2.96, "r²SCAN": 2.97, "rev-vdW-DF2": 2.95, "PBE0-D3(BJ)": 3.01}], "agreement": {"margin": 0.1, "all methods": {"on_each_member's_sign": {"agree": 6, "disagree": 0}, "on_each_pair's_order": {"agree": 10, "disagree": 0, "too_close_to_tell": 5}}, "r²SCAN against r²SCAN+rVV10": {"on_each_member's_sign": {"agree": 6, "disagree": 0}, "on_each_pair's_order": {"agree": 11, "disagree": 0, "too_close_to_tell": 4}, "mean_difference": 0.00833, "mean_absolute_difference_as_percent_of_the_mean_size": 0.5, "mean_absolute_difference_in_changes_between_members_as_percent_of_their_mean_size": 8.4}, "rev-vdW-DF2 against r²SCAN+rVV10": {"on_each_member's_sign": {"agree": 6, "disagree": 0}, "on_each_pair's_order": {"agree": 11, "disagree": 0, "too_close_to_tell": 4}, "mean_difference": -0.0317, "mean_absolute_difference_as_percent_of_the_mean_size": 1.2, "mean_absolute_difference_in_changes_between_members_as_percent_of_their_mean_size": 11.1}, "PBE0-D3(BJ) against r²SCAN+rVV10": {"on_each_member's_sign": {"agree": 6, "disagree": 0}, "on_each_pair's_order": {"agree": 12, "disagree": 0, "too_close_to_tell": 3}, "mean_difference": 0.0467, "mean_absolute_difference_as_percent_of_the_mean_size": 1.7, "mean_absolute_difference_in_changes_between_members_as_percent_of_their_mean_size": 10.1}}}, {"quantity": "the lowest energy of reaction, in eV", "methods_and_checks": ["Plane-wave PAW DFT in VASP 6.6.1, at Γ, in periodic amorphous cells with no surface, which a learned potential quenched or annealed and DFT relaxed. The learned potential PET-MAD searched the bonds, and r²SCAN+rVV10 repeated a few. The other methods are single points at its structures. A molecule H–Y splits across a bond M–X, to give M–Y and X–H. It reacts, with no second one to help it, and energies have no zero-point term. A top is a path's highest saddle, and its barrier counts from the lowest minimum found before it, inside the film. A lowest value is among the few bonds that DFT repeated, and a typical one is a mean over about three near the potential's median. Energies over the free gas include the strain of making room in a cell of fixed volume, which a surface would spare, and which can outweigh the bonds' own energies in a dense film or for a large molecule. At a metal, Y usually ends among several cations, of which M is only one and needn't be the nearest, so a film's different bonds can give much the same products. In a silicate X may have no second Si, so that the reaction there cuts no bridge between two Si. These reactions missed our thin check against measurements: the lowest energies of reaction were about 1.1 eV (530%) too low, the measured ones lay between our lowest and typical ones, and one of three orders was wrong. In small molecules all four functionals put such tops about 0.2 eV (15%) under CCSD(T)'s, so their agreement doesn't bound the error. A typical value is also unsure by about 0.2 eV (11 to 27%), from the choice of bonds. In films with a metal, a harder search moved values by up to 0.4 eV (about half their size), and a large molecule's typical ones by far more."], "members": [{"member": "hydrogenated amorphous silicon carbide (SiC:H) with 42% H", "r²SCAN+rVV10": -0.5, "r²SCAN": -0.69, "rev-vdW-DF2": -0.51, "PBE0-D3(BJ)": -0.47}, {"member": "hydrogenated amorphous silicon carbonitride (SiCN:H) with 39% H", "r²SCAN+rVV10": -0.62, "r²SCAN": -0.83, "rev-vdW-DF2": -0.63, "PBE0-D3(BJ)": -0.56}, {"member": "organosilicate glass (SiCOH) with one methyl group to each Si", "r²SCAN+rVV10": -0.13, "r²SCAN": -0.3, "rev-vdW-DF2": -0.15, "PBE0-D3(BJ)": -0.16}, {"member": "organosilicate glass (SiCOH) with one methyl group to three Si", "r²SCAN+rVV10": -0.12, "r²SCAN": -0.31, "rev-vdW-DF2": -0.16, "PBE0-D3(BJ)": -0.17}, {"member": "organosilicate glass (SiCOH) with two methyl groups to three Si", "r²SCAN+rVV10": -0.15, "r²SCAN": -0.32, "rev-vdW-DF2": -0.18, "PBE0-D3(BJ)": -0.2}, {"member": "porous organosilicate glass (SiCOH) with two methyl groups to three Si", "r²SCAN+rVV10": -0.07, "r²SCAN": -0.23, "rev-vdW-DF2": -0.11, "PBE0-D3(BJ)": -0.12}], "agreement": {"margin": 0.1, "all methods": {"on_each_member's_sign": {"agree": 5, "disagree": 0, "too_close_to_tell": 1}, "on_each_pair's_order": {"agree": 8, "disagree": 0, "too_close_to_tell": 7}}, "r²SCAN against r²SCAN+rVV10": {"on_each_member's_sign": {"agree": 5, "disagree": 0, "too_close_to_tell": 1}, "on_each_pair's_order": {"agree": 9, "disagree": 0, "too_close_to_tell": 6}, "mean_difference": -0.182, "mean_absolute_difference_as_percent_of_the_mean_size": 68.6, "mean_absolute_difference_in_changes_between_members_as_percent_of_their_mean_size": 8.4}, "rev-vdW-DF2 against r²SCAN+rVV10": {"on_each_member's_sign": {"agree": 5, "disagree": 0, "too_close_to_tell": 1}, "on_each_pair's_order": {"agree": 9, "disagree": 0, "too_close_to_tell": 6}, "mean_difference": -0.025, "mean_absolute_difference_as_percent_of_the_mean_size": 9.4, "mean_absolute_difference_in_changes_between_members_as_percent_of_their_mean_size": 6.4}, "PBE0-D3(BJ) against r²SCAN+rVV10": {"on_each_member's_sign": {"agree": 5, "disagree": 0, "too_close_to_tell": 1}, "on_each_pair's_order": {"agree": 8, "disagree": 0, "too_close_to_tell": 7}, "mean_difference": -0.015, "mean_absolute_difference_as_percent_of_the_mean_size": 17.0, "mean_absolute_difference_in_changes_between_members_as_percent_of_their_mean_size": 20.7}}}, {"quantity": "a typical top over the free gas, in eV", "methods_and_checks": ["Plane-wave PAW DFT in VASP 6.6.1, at Γ, in periodic amorphous cells with no surface, which a learned potential quenched or annealed and DFT relaxed. The learned potential PET-MAD searched the bonds, and r²SCAN+rVV10 repeated a few. The other methods are single points at its structures. A molecule H–Y splits across a bond M–X, to give M–Y and X–H. It reacts, with no second one to help it, and energies have no zero-point term. A top is a path's highest saddle, and its barrier counts from the lowest minimum found before it, inside the film. A lowest value is among the few bonds that DFT repeated, and a typical one is a mean over about three near the potential's median. Energies over the free gas include the strain of making room in a cell of fixed volume, which a surface would spare, and which can outweigh the bonds' own energies in a dense film or for a large molecule. At a metal, Y usually ends among several cations, of which M is only one and needn't be the nearest, so a film's different bonds can give much the same products. In a silicate X may have no second Si, so that the reaction there cuts no bridge between two Si. These reactions missed our thin check against measurements: the lowest energies of reaction were about 1.1 eV (530%) too low, the measured ones lay between our lowest and typical ones, and one of three orders was wrong. In small molecules all four functionals put such tops about 0.2 eV (15%) under CCSD(T)'s, so their agreement doesn't bound the error. A typical value is also unsure by about 0.2 eV (11 to 27%), from the choice of bonds. In films with a metal, a harder search moved values by up to 0.4 eV (about half their size), and a large molecule's typical ones by far more."], "members": [{"member": "hydrogenated amorphous silicon carbide (SiC:H) with 42% H", "note": "It's over 3 bonds.", "r²SCAN+rVV10": 2.92, "r²SCAN": 3.03, "rev-vdW-DF2": 2.89, "PBE0-D3(BJ)": 2.89}, {"member": "hydrogenated amorphous silicon carbonitride (SiCN:H) with 39% H", "note": "It's over 3 bonds.", "r²SCAN+rVV10": 2.81, "r²SCAN": 2.9, "rev-vdW-DF2": 2.79, "PBE0-D3(BJ)": 2.8}, {"member": "organosilicate glass (SiCOH) with one methyl group to each Si", "note": "It's over 3 bonds.", "r²SCAN+rVV10": 3.01, "r²SCAN": 3.1, "rev-vdW-DF2": 3.03, "PBE0-D3(BJ)": 3.04}, {"member": "organosilicate glass (SiCOH) with one methyl group to three Si", "note": "It's over 3 bonds.", "r²SCAN+rVV10": 2.92, "r²SCAN": 3.01, "rev-vdW-DF2": 2.93, "PBE0-D3(BJ)": 2.94}, {"member": "organosilicate glass (SiCOH) with two methyl groups to three Si", "note": "It's over 3 bonds.", "r²SCAN+rVV10": 2.97, "r²SCAN": 3.06, "rev-vdW-DF2": 2.95, "PBE0-D3(BJ)": 2.99}, {"member": "porous organosilicate glass (SiCOH) with two methyl groups to three Si", "note": "It's over 3 bonds.", "r²SCAN+rVV10": 2.96, "r²SCAN": 3.03, "rev-vdW-DF2": 2.95, "PBE0-D3(BJ)": 2.99}], "agreement": {"margin": 0.1, "all methods": {"on_each_member's_sign": {"agree": 6, "disagree": 0}, "on_each_pair's_order": {"agree": 4, "disagree": 0, "too_close_to_tell": 11}}, "r²SCAN against r²SCAN+rVV10": {"on_each_member's_sign": {"agree": 6, "disagree": 0}, "on_each_pair's_order": {"agree": 5, "disagree": 0, "too_close_to_tell": 10}, "mean_difference": 0.09, "mean_absolute_difference_as_percent_of_the_mean_size": 3.1, "mean_absolute_difference_in_changes_between_members_as_percent_of_their_mean_size": null}, "rev-vdW-DF2 against r²SCAN+rVV10": {"on_each_member's_sign": {"agree": 6, "disagree": 0}, "on_each_pair's_order": {"agree": 4, "disagree": 0, "too_close_to_tell": 11}, "mean_difference": -0.00833, "mean_absolute_difference_as_percent_of_the_mean_size": 0.6, "mean_absolute_difference_in_changes_between_members_as_percent_of_their_mean_size": null}, "PBE0-D3(BJ) against r²SCAN+rVV10": {"on_each_member's_sign": {"agree": 6, "disagree": 0}, "on_each_pair's_order": {"agree": 4, "disagree": 0, "too_close_to_tell": 11}, "mean_difference": 0.01, "mean_absolute_difference_as_percent_of_the_mean_size": 0.8, "mean_absolute_difference_in_changes_between_members_as_percent_of_their_mean_size": null}}}, {"quantity": "a typical barrier, in eV", "methods_and_checks": ["Plane-wave PAW DFT in VASP 6.6.1, at Γ, in periodic amorphous cells with no surface, which a learned potential quenched or annealed and DFT relaxed. The learned potential PET-MAD searched the bonds, and r²SCAN+rVV10 repeated a few. The other methods are single points at its structures. A molecule H–Y splits across a bond M–X, to give M–Y and X–H. It reacts, with no second one to help it, and energies have no zero-point term. A top is a path's highest saddle, and its barrier counts from the lowest minimum found before it, inside the film. A lowest value is among the few bonds that DFT repeated, and a typical one is a mean over about three near the potential's median. Energies over the free gas include the strain of making room in a cell of fixed volume, which a surface would spare, and which can outweigh the bonds' own energies in a dense film or for a large molecule. At a metal, Y usually ends among several cations, of which M is only one and needn't be the nearest, so a film's different bonds can give much the same products. In a silicate X may have no second Si, so that the reaction there cuts no bridge between two Si. These reactions missed our thin check against measurements: the lowest energies of reaction were about 1.1 eV (530%) too low, the measured ones lay between our lowest and typical ones, and one of three orders was wrong. In small molecules all four functionals put such tops about 0.2 eV (15%) under CCSD(T)'s, so their agreement doesn't bound the error. A typical value is also unsure by about 0.2 eV (11 to 27%), from the choice of bonds. In films with a metal, a harder search moved values by up to 0.4 eV (about half their size), and a large molecule's typical ones by far more."], "members": [{"member": "hydrogenated amorphous silicon carbide (SiC:H) with 42% H", "note": "It's over 3 bonds.", "r²SCAN+rVV10": 2.83, "r²SCAN": 2.84, "rev-vdW-DF2": 2.77, "PBE0-D3(BJ)": 2.86}, {"member": "hydrogenated amorphous silicon carbonitride (SiCN:H) with 39% H", "note": "It's over 3 bonds.", "r²SCAN+rVV10": 2.93, "r²SCAN": 2.93, "rev-vdW-DF2": 2.92, "PBE0-D3(BJ)": 2.94}, {"member": "organosilicate glass (SiCOH) with one methyl group to each Si", "note": "It's over 3 bonds.", "r²SCAN+rVV10": 3.05, "r²SCAN": 3.05, "rev-vdW-DF2": 3.06, "PBE0-D3(BJ)": 3.09}, {"member": "organosilicate glass (SiCOH) with one methyl group to three Si", "note": "It's over 3 bonds.", "r²SCAN+rVV10": 2.97, "r²SCAN": 2.97, "rev-vdW-DF2": 2.95, "PBE0-D3(BJ)": 3.01}, {"member": "organosilicate glass (SiCOH) with two methyl groups to three Si", "note": "It's over 3 bonds.", "r²SCAN+rVV10": 3.05, "r²SCAN": 3.07, "rev-vdW-DF2": 3.05, "PBE0-D3(BJ)": 3.1}, {"member": "porous organosilicate glass (SiCOH) with two methyl groups to three Si", "note": "It's over 3 bonds.", "r²SCAN+rVV10": 3.03, "r²SCAN": 3.04, "rev-vdW-DF2": 3.03, "PBE0-D3(BJ)": 3.08}], "agreement": {"margin": 0.1, "all methods": {"on_each_member's_sign": {"agree": 6, "disagree": 0}, "on_each_pair's_order": {"agree": 6, "disagree": 0, "too_close_to_tell": 9}}, "r²SCAN against r²SCAN+rVV10": {"on_each_member's_sign": {"agree": 6, "disagree": 0}, "on_each_pair's_order": {"agree": 6, "disagree": 0, "too_close_to_tell": 9}, "mean_difference": 0.00667, "mean_absolute_difference_as_percent_of_the_mean_size": 0.2, "mean_absolute_difference_in_changes_between_members_as_percent_of_their_mean_size": 9.2}, "rev-vdW-DF2 against r²SCAN+rVV10": {"on_each_member's_sign": {"agree": 6, "disagree": 0}, "on_each_pair's_order": {"agree": 6, "disagree": 0, "too_close_to_tell": 9}, "mean_difference": -0.0133, "mean_absolute_difference_as_percent_of_the_mean_size": 0.6, "mean_absolute_difference_in_changes_between_members_as_percent_of_their_mean_size": 27.6}, "PBE0-D3(BJ) against r²SCAN+rVV10": {"on_each_member's_sign": {"agree": 6, "disagree": 0}, "on_each_pair's_order": {"agree": 6, "disagree": 0, "too_close_to_tell": 9}, "mean_difference": 0.0367, "mean_absolute_difference_as_percent_of_the_mean_size": 1.2, "mean_absolute_difference_in_changes_between_members_as_percent_of_their_mean_size": 17.1}}}, {"quantity": "a typical energy of reaction, in eV", "methods_and_checks": ["Plane-wave PAW DFT in VASP 6.6.1, at Γ, in periodic amorphous cells with no surface, which a learned potential quenched or annealed and DFT relaxed. The learned potential PET-MAD searched the bonds, and r²SCAN+rVV10 repeated a few. The other methods are single points at its structures. A molecule H–Y splits across a bond M–X, to give M–Y and X–H. It reacts, with no second one to help it, and energies have no zero-point term. A top is a path's highest saddle, and its barrier counts from the lowest minimum found before it, inside the film. A lowest value is among the few bonds that DFT repeated, and a typical one is a mean over about three near the potential's median. Energies over the free gas include the strain of making room in a cell of fixed volume, which a surface would spare, and which can outweigh the bonds' own energies in a dense film or for a large molecule. At a metal, Y usually ends among several cations, of which M is only one and needn't be the nearest, so a film's different bonds can give much the same products. In a silicate X may have no second Si, so that the reaction there cuts no bridge between two Si. These reactions missed our thin check against measurements: the lowest energies of reaction were about 1.1 eV (530%) too low, the measured ones lay between our lowest and typical ones, and one of three orders was wrong. In small molecules all four functionals put such tops about 0.2 eV (15%) under CCSD(T)'s, so their agreement doesn't bound the error. A typical value is also unsure by about 0.2 eV (11 to 27%), from the choice of bonds. In films with a metal, a harder search moved values by up to 0.4 eV (about half their size), and a large molecule's typical ones by far more."], "members": [{"member": "hydrogenated amorphous silicon carbide (SiC:H) with 42% H", "note": "It's over 3 bonds.", "r²SCAN+rVV10": -0.19, "r²SCAN": -0.4, "rev-vdW-DF2": -0.18, "PBE0-D3(BJ)": -0.2}, {"member": "hydrogenated amorphous silicon carbonitride (SiCN:H) with 39% H", "note": "It's over 3 bonds.", "r²SCAN+rVV10": -0.21, "r²SCAN": -0.38, "rev-vdW-DF2": -0.19, "PBE0-D3(BJ)": -0.21}, {"member": "organosilicate glass (SiCOH) with one methyl group to each Si", "note": "It's over 3 bonds.", "r²SCAN+rVV10": -0.03, "r²SCAN": -0.19, "rev-vdW-DF2": -0.03, "PBE0-D3(BJ)": -0.07}, {"member": "organosilicate glass (SiCOH) with one methyl group to three Si", "note": "It's over 3 bonds.", "r²SCAN+rVV10": 0.01, "r²SCAN": -0.14, "rev-vdW-DF2": 0.01, "PBE0-D3(BJ)": -0.02}, {"member": "organosilicate glass (SiCOH) with two methyl groups to three Si", "note": "It's over 3 bonds.", "r²SCAN+rVV10": -0.02, "r²SCAN": -0.17, "rev-vdW-DF2": -0.03, "PBE0-D3(BJ)": -0.06}, {"member": "porous organosilicate glass (SiCOH) with two methyl groups to three Si", "note": "It's over 3 bonds.", "r²SCAN+rVV10": -0.02, "r²SCAN": -0.13, "rev-vdW-DF2": 0.0, "PBE0-D3(BJ)": -0.04}], "agreement": {"margin": 0.1, "all methods": {"on_each_member's_sign": {"agree": 2, "disagree": 0, "too_close_to_tell": 4}, "on_each_pair's_order": {"agree": 8, "disagree": 0, "too_close_to_tell": 7}}, "r²SCAN against r²SCAN+rVV10": {"on_each_member's_sign": {"agree": 2, "disagree": 0, "too_close_to_tell": 4}, "on_each_pair's_order": {"agree": 8, "disagree": 0, "too_close_to_tell": 7}, "mean_difference": -0.158, "mean_absolute_difference_as_percent_of_the_mean_size": null, "mean_absolute_difference_in_changes_between_members_as_percent_of_their_mean_size": 35.2}, "rev-vdW-DF2 against r²SCAN+rVV10": {"on_each_member's_sign": {"agree": 2, "disagree": 0, "too_close_to_tell": 4}, "on_each_pair's_order": {"agree": 8, "disagree": 0, "too_close_to_tell": 7}, "mean_difference": 0.00667, "mean_absolute_difference_as_percent_of_the_mean_size": null, "mean_absolute_difference_in_changes_between_members_as_percent_of_their_mean_size": 13.6}, "PBE0-D3(BJ) against r²SCAN+rVV10": {"on_each_member's_sign": {"agree": 2, "disagree": 0, "too_close_to_tell": 4}, "on_each_pair's_order": {"agree": 8, "disagree": 0, "too_close_to_tell": 7}, "mean_difference": -0.0233, "mean_absolute_difference_as_percent_of_the_mean_size": null, "mean_absolute_difference_in_changes_between_members_as_percent_of_their_mean_size": 18.5}}}]}